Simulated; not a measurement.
{"formula": "GdPt", "space_group": "Pnma", "property": "relaxed structure and ground state", "method": {"name": "r²SCAN", "program": "dft", "spin_orbit_shift_from": {"band gap": "r²SCAN+SOC", "formation energy": "r²SCAN+SOC"}, "in_general": "The crystal is relaxed with density functional theory in a plane-wave PAW code, using r²SCAN, a meta-GGA functional, with spin. DFT starts from a learned potential's guess (PET-MAD or PET-OMat) where that lies near the starting structure, and from the starting structure too where the guess goes far. A few collinear magnetic orders are tried wherever a moment survives, and the relaxation keeps the starting symmetry unless such an order lowers it. All this is at 0 K, for perfectly ordered crystals, without zero-point energy, spin–orbit coupling, a Hubbard U or long-range dispersion forces."}, "structure": {"cell": {"a": 7.174, "b": 4.492, "c": 5.612}, "sites": [["Gd", "4c", 0.1824, 0.25, 0.1408], ["Pt", "4c", 0.0442, 0.25, 0.6548]], "relaxed_in": "r²SCAN", "starting_structure": "a measured one from the Crystallography Open Database", "before_relaxation": {"space_group": "Pnma", "cell": {"a": 7.164, "b": 4.458, "c": 5.574}, "sites": [["Gd", "4c", 0.185, 0.25, 0.144], ["Pt", "4c", 0.04, 0.25, 0.653]]}}, "values": {"volume_Å3_per_atom": 22.61, "density_g_per_cm3": 12.94, "formation_energy_eV_per_atom": -1.279, "cohesive_energy_eV_per_atom": 6.13, "band_gap_eV": 0.0, "formation_energy_with_spin_orbit_eV_per_atom": -1.246, "band_gap_with_spin_orbit_eV": 0.0, "magnetic_order": "ferromagnetic", "net_spin_moment_μB_per_formula_unit": 7.29, "largest_atomic_spin_moment_μB": 7.08}, "measured": ["Measured at an unlisted temperature: a = 7.164 Å, b = 4.458 Å and c = 5.574 Å (Acta Crystallographica 14, 946, 1961; COD 2310168). The relaxed volume is 1.6% larger. In the measured cell, the relaxed fractional coordinates put every atom within 0.04 Å of its measured place."], "notes_on_the_results": {"notes": ["Relaxed GdPt: space group Pnma, 8 atoms in the primitive cell, 22.61 Å³ per atom, 12.94 g/cm³", "Neighbours: Gd has 7 Pt at 2.90 to 3.08 Å and 8 Gd (4 at 3.72 and 4 at 3.79 Å). Pt has 7 Gd at 2.90 to 3.08 Å and 2 Pt at 2.91 Å.", "Formation energy: −1.279 eV per atom, from ferromagnetic hcp Gd (space group P6_3/mmc) and fcc Pt (space group Fm-3m).", "Cohesive energy: 6.13 eV per atom, from free atoms. The elements' own are Gd 4.02, Pt 5.68. The calculated values leave out spin–orbit coupling, which lowers the cohesive energy of this crystal by 0.30 eV per atom, to 5.83. That estimate combines the change in its formation energy with those in the elements' own cohesive energies.", "Magnetism: ferromagnetic, with a net moment of 7.29 μB per formula unit (μ₀M = 1.880 T). The moments within atomic spheres, whose radii are about 0.4 of each atom's shortest bond and so grow with it, are Gd 7.08, Pt −0.05 μB.", "This is the lowest state found from 13 collinear starts. On the structure relaxed from parallel spins, rougher runs with fewer k-points give the states these energies in meV per Gd, by the share of Gd–Gd pairs that are opposed: parallel, 0; all at 3.72 Å, half at 3.79 Å and none at 5.31 Å, +3.6; all at 3.72 Å, half at 3.79 Å and all at 5.31 Å, +4.4; half at 3.72 Å, 3/4 at 3.79 Å and half at 5.31 Å, +4.4. With each relaxed and with the full k-points, the best other state lies 4.0 meV per Gd higher. The list leaves out further states, from +4.5 up.", "Band gap (r²SCAN): none, so it is a metal. The density of states at the Fermi level, averaged over about 0.1 eV, is 0.53 per eV per atom. Its spin polarisation is 9%, in favour of the majority spin.", "In r²SCAN it is a metal with spin–orbit coupling and without it. The coupling hardly changes the density of states at the Fermi level.", "Spin moments in μB with the coupling (and without it, on the same k-mesh), started from the ground state's own along c: Gd 7.04 (7.07), net 7.20 (7.25) per formula unit. Orbital moments aren't counted.", "In r²SCAN the coupling raises the formation energy by 0.033 eV per atom, to −1.246."]}, "run_times": {"this_calculation": ["r²SCAN single point, 7 runs (8 atoms, spin-polarised): from 13 s to 32 s (both of those: 180 k-points, light settings) on 4 vCPUs (AMD EPYC), summing to 2.2 min.", "r²SCAN single point, 11 runs (spin-polarised): from 10 s (16 atoms, 90 k-points, light settings) to 81 s (16 atoms, 96 k-points, light settings) on 16 vCPUs, summing to 6.0 min.", "r²SCAN relaxation, 3 runs (8 atoms, spin-polarised): from 16 s (200 k-points, 5 steps) to 50 s (480 k-points, 4 steps) on 16 vCPUs (AMD EPYC), summing to 1.7 min.", "r²SCAN single point with band energies (8 atoms, 480 k-points, bands at 230 k-points, spin-polarised): 26 s on 16 vCPUs (AMD EPYC).", "r²SCAN single point with density of states (8 atoms, 96 k-points, 768-point k-mesh for the density of states, spin-polarised): 18 s on 16 vCPUs (AMD EPYC).", "r²SCAN+SOC single point with density of states (8 atoms, 96 k-points, 768-point k-mesh for the density of states): 4.3 min on 16 vCPUs (AMD EPYC).", "Together these used 3.5 vCPU-hours."]}}